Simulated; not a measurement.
{"material": "amorphous Sb₃₆Ge₁₇Te₄₇", "family": "selector and phase-change alloys", "design": {"base": "Te", "second": "Sb", "second_percent": 36, "third": "Ge", "third_percent": 17, "fourth": null, "fourth_percent": 0}, "nominal_atomic_percent": {"Ge": 17.0, "Sb": 36.0, "Te": 47.0}, "method": "One cell of this glass, which learned potentials quenched from the melt and DFT then relaxed. One cell's values scatter about the glass's. The melts were cooled under a load, which was chosen to bring six trial glasses near their measured densities. So fast a quench leaves more disorder than a real glass has, and the composition may really crystallise or unmix. VASP then calculated the cells in r²SCAN+rVV10 at one k-point, without spin. A cell counts as relaxed if no force is over 0.15 eV/Å. A learned potential proposes how the ions follow a strain or a field, and directions in which it slides are pinned. That can leave one cell's modulus a fifth too high. The moduli are Voigt's averages, an upper bound. Neighbours are counted within 0.4 Å of the sum of their covalent radii but not across four-membered rings, and their means are over the atoms. The mean bond length averages each kind of bond's median. The formation energy is from the elements' crystals and molecules, whose runs had their own cutoff and k-meshes, with no correction. The electrons' responses are plain r²SCAN's. The spectrum is of independent electrons on a finer mesh, with the empty bands raised by HSE06's shift. Tauc's line is fitted where α is 100,000 to 400,000 per cm. The index is at 1550 nm, from that spectrum alone. The index leaves out the defects' absorption, below the Tauc gap or under 0.25 eV in r²SCAN. A nearly gapless cell's index can be a fifth from the others'.", "check_against_measurements": {"summary": "Against measurements on chalcogenide films and glasses, this method's mean error, and its root-mean-square error in a change, were: density 3% low and 4% (32 cases, and 1 with no value); Young's modulus 14% low and 20% (32 cases); index 7% high and 11% (18 cases); dielectric constant κ 4% high and 24% (8 cases, and 2 with no value); Tauc gap 22% low and 29% (27 cases). Over amorphous materials of all sorts, they were 1% high and 2% for 50 bond lengths, and 1% high and 13% for 53 coordination numbers. Between like materials the Tauc gap did no better than predicting no change. There were too few cases to judge dielectric constant κ. No formation energy or thermal conductivity was compared.", "properties": {"density": {"bar": "met", "least_change_taken_as_resolved": "10%"}, "Young's modulus": {"bar": "missed, with an error in a change of 20%, against a bar of 13% and 44% for predicting no change", "least_change_taken_as_resolved": "22%"}, "refractive index": {"bar": "missed, with an error in a change of 11%, against a bar of 3.5% and 22% for predicting no change", "least_change_taken_as_resolved": "13%"}, "mean bond length": {"bar": "missed, with an error in a change of 2.7% among films, against a bar of 2% and 22% for predicting no change", "least_change_taken_as_resolved": "4%"}, "mean coordination number": {"bar": "missed, with an error in a change of 13% (15% among films), against a bar of 10% and 69% for predicting no change", "least_change_taken_as_resolved": "17%"}}, "failed": {"Tauc gap, between like materials": "an error in a change of 29%, against a bar of 9% and 24% for predicting no change"}}, "atoms_in_the_cell": {"Ge": 17, "Sb": 36, "Te": 47}, "density_g_per_cm3": 5.88, "youngs_modulus_gpa": 25.895, "mean_coordination": 2.88, "mean_bond_length_angstrom": 2.828, "formation_energy_ev_per_atom": 0.043, "refractive_index": 5.478, "tauc_gap_ev": 0.49, "bulk_modulus_gpa": 22.009, "shear_modulus_gpa": 9.93, "electronic_dielectric_constant": 22.829, "hse06_gap_between_levels_at_gamma_ev": 0.674, "failures": [], "structure_from_the_learned_potential": {"cubic_cell_side_angstrom": 14.708, "positions_angstrom": {"Ge": [[3.863, 1.09, 5.687], [14.313, 6.667, 1.083], [9.564, 11.14, 5.584], [8.859, 4.571, 9.011], [11.477, 0.641, 12.649], [5.451, 2.677, 4.666], [10.424, 0.843, 2.159], [9.194, 8.374, 10.537], [12.572, 12.511, 0.502], [8.814, 4.52, 4.204], [0.399, 1.373, 7.857], [12.843, 6.528, 3.159], [4.506, 8.964, 3.561], [14.358, 12.505, 6.004], [12.622, 3.844, 10.965], [5.962, 6.009, 11.399], [10.808, 7.952, 3.389]], "Sb": [[4.231, 13.808, 9.475], [0.247, 2.043, 3.893], [1.834, 3.888, 13.495], [2.548, 7.876, 10.052], [8.375, 8.14, 2.079], [0.938, 11.754, 14.197], [9.575, 9.246, 14.386], [8.659, 13.35, 13.774], [1.958, 8.005, 0.897], [9.344, 9.622, 7.829], [5.937, 13.579, 4.056], [4.548, 4.85, 7.782], [0.683, 10.576, 2.161], [1.955, 14.45, 3.198], [12.424, 11.917, 8.047], [14.02, 10.563, 10.221], [9.727, 11.903, 9.597], [5.654, 2.247, 10.959], [14.183, 12.939, 3.306], [7.299, 10.843, 13.755], [8.488, 14.025, 8.12], [6.812, 1.978, 1.222], [13.124, 14.473, 9.259], [5.171, 5.761, 2.077], [13.102, 8.607, 6.919], [11.872, 4.507, 6.813], [14.262, 13.269, 11.583], [13.104, 7.519, 13.455], [4.017, 14.476, 13.536], [12.587, 3.386, 0.408], [3.088, 10.825, 6.891], [11.568, 12.667, 12.664], [8.553, 7.064, 12.829], [7.322, 10.389, 10.905], [6.722, 8.592, 5.037], [6.448, 9.737, 7.749]], "Te": [[3.588, 4.691, 10.484], [0.631, 9.878, 5.663], [7.654, 1.243, 4.26], [3.662, 11.67, 13.502], [6.217, 12.502, 7.105], [5.052, 8.554, 11.634], [6.936, 6.389, 8.776], [4.263, 2.741, 2.296], [5.288, 1.279, 7.936], [2.775, 6.968, 3.643], [11.405, 9.575, 11.555], [9.125, 2.983, 7.026], [10.198, 13.65, 5.836], [2.449, 0.591, 11.146], [14.241, 7.597, 9.297], [14.084, 6.275, 5.501], [1.597, 0.24, 0.391], [9.827, 6.724, 5.514], [10.866, 5.544, 13.218], [0.034, 5.524, 11.953], [7.617, 11.024, 3.698], [10.066, 12.887, 1.568], [12.758, 9.8, 0.916], [9.887, 1.959, 14.393], [2.156, 3.121, 5.997], [5.444, 8.645, 1.131], [3.242, 7.333, 7.314], [5.271, 2.948, 13.666], [6.58, 14.124, 11.206], [6.18, 13.913, 1.064], [13.807, 1.878, 12.615], [13.079, 0.845, 1.603], [11.778, 4.139, 3.178], [6.154, 5.26, 4.968], [3.557, 6.078, 14.13], [13.348, 0.85, 5.861], [8.187, 5.34, 1.486], [8.307, 3.386, 11.272], [11.073, 5.993, 9.18], [14.123, 3.758, 8.615], [11.647, 10.325, 4.214], [2.01, 13.476, 6.942], [3.464, 11.342, 3.548], [2.337, 10.747, 9.664], [0.605, 4.21, 1.337], [10.745, 1.205, 10.137], [0.973, 9.136, 12.914]]}}, "structure_relaxed_by_dft": {"cubic_cell_side_angstrom": 14.859, "positions_angstrom": {"Ge": [[3.875, 1.083, 5.816], [14.456, 6.76, 1.065], [9.648, 11.246, 5.825], [9.015, 4.427, 9.078], [11.734, 0.495, 12.864], [5.558, 2.583, 4.703], [10.513, 0.916, 2.19], [9.145, 8.719, 10.815], [12.67, 12.601, 0.437], [9.142, 4.555, 4.049], [0.326, 1.405, 7.791], [13.113, 6.67, 3.23], [4.499, 9.159, 3.581], [14.557, 12.442, 5.995], [12.727, 3.904, 11.133], [5.766, 5.613, 11.193], [11.038, 8.062, 3.457]], "Sb": [[4.089, 14.135, 9.621], [0.091, 2.125, 3.861], [1.77, 4.088, 13.541], [2.642, 7.686, 10.174], [8.65, 8.327, 2.063], [0.883, 11.833, 14.422], [9.696, 9.222, 14.391], [9.129, 13.356, 13.673], [1.974, 8.108, 0.917], [9.265, 9.566, 8.117], [5.781, 13.59, 4.322], [4.35, 4.777, 7.641], [0.554, 10.653, 2.228], [1.766, 14.619, 3.295], [12.843, 11.946, 8.079], [14.566, 10.874, 10.249], [9.719, 11.987, 9.738], [6.24, 2.464, 11.22], [14.155, 13.06, 3.345], [7.513, 11.057, 13.996], [8.545, 14.212, 8.284], [6.696, 2.019, 1.274], [13.363, 14.591, 9.296], [5.251, 5.821, 2.203], [13.263, 8.506, 6.965], [12.022, 4.562, 6.933], [14.856, 13.625, 11.535], [13.227, 7.724, 13.58], [4.043, 14.56, 13.893], [12.633, 3.475, 0.315], [3.078, 11.012, 6.968], [11.787, 12.526, 12.701], [8.5, 7.094, 12.904], [7.418, 10.834, 11.126], [6.694, 8.96, 5.101], [6.344, 9.923, 7.825]], "Te": [[3.255, 4.657, 10.317], [0.694, 9.893, 5.775], [7.679, 1.041, 4.272], [3.638, 11.737, 13.79], [6.212, 12.744, 7.27], [5.223, 8.276, 11.328], [6.946, 6.036, 8.722], [4.197, 2.821, 2.419], [5.252, 1.387, 8.063], [2.905, 7.06, 3.706], [11.573, 9.663, 11.505], [9.614, 2.833, 7.125], [10.295, 13.812, 6.084], [2.166, 0.686, 11.16], [14.361, 7.836, 9.395], [14.457, 6.3, 5.501], [1.593, 0.231, 0.486], [9.921, 6.75, 5.474], [10.945, 5.756, 13.357], [14.769, 5.661, 12.039], [7.676, 11.3, 3.791], [10.13, 13.107, 1.509], [12.841, 9.971, 0.947], [10.026, 1.944, 14.546], [2.127, 3.148, 5.984], [5.609, 8.69, 1.239], [3.277, 7.409, 7.39], [5.239, 2.957, 13.782], [6.412, 14.41, 11.355], [6.021, 14.134, 1.134], [13.95, 2.005, 12.816], [13.201, 0.964, 1.594], [11.966, 4.287, 3.21], [6.366, 5.085, 5.017], [3.529, 6.201, 14.31], [13.338, 0.928, 5.837], [8.371, 5.566, 1.54], [8.875, 3.374, 11.505], [11.07, 6.036, 9.252], [14.214, 3.764, 8.765], [11.715, 10.489, 4.345], [1.906, 13.658, 7.003], [3.398, 11.522, 3.617], [2.575, 10.75, 9.825], [0.535, 4.293, 1.233], [10.969, 0.992, 10.301], [1.01, 9.236, 13.142]]}}, "run_times": ["melt and quench on a learned NEP in LAMMPS, and an anneal on PET-MAD-S 1.6, 6 runs (100 atoms): 1,122 to 1,971 s each on 4 vCPUs (AMD EPYC).", "r²SCAN+rVV10 relaxation in VASP, 5 runs (100 atoms): 997 to 1,810 s each on 16 vCPUs (AMD EPYC, Intel Xeon).", "r²SCAN response to a field in VASP, 2 runs (100 atoms): 3,301 to 6,467 s each on 16 vCPUs (AMD EPYC).", "r²SCAN+rVV10 force constants in VASP (100 atoms): 1,087 s on 16 vCPUs (AMD EPYC).", "r²SCAN+rVV10 elastic constants in VASP, 5 runs (100 atoms): 1,529 to 2,137 s each on 16 vCPUs (AMD EPYC).", "HSE06 levels in VASP, 4 runs (100 atoms): 230 to 254 s each on 16 vCPUs (AMD EPYC, Intel Xeon).", "r²SCAN optical spectrum in VASP, 4 runs (100 atoms): 717 to 1,128 s each on 16 vCPUs (AMD EPYC).", "r²SCAN response to a field in VASP, with no result, 2 runs: 162 to 11,139 s each on 16 vCPUs (AMD EPYC)."]}